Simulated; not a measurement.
{"formula": "Ca2Pd6BAs", "space_group": "Pmmn", "property": "electric field gradients and quadrupole couplings", "method": {"name": "r²SCAN", "program": "dft", "known_error": "In our tests on 74 crystals, 83 quadrupole couplings of various elements lay typically 10% from the measured ones, and within 25% four times in five, though small ones can be far off."}, "notes": ["The gradients are for atoms at rest. Vzz is the tensor's principal value of largest size. A coupling is the size of eQVzz/h, for the isotope's tabulated quadrupole moment Q (Stone, IAEA, INDC(NDS)-0833, 2021). A site's number counts its element's sites in the structure's order."], "caution": "Some of these results are doubtful; see the notes after them.", "values": {"sites": {"Ca": {"Vzz_1e21_V_per_m2": 0.3, "asymmetry": 0.28, "isotope": "43Ca", "quadrupole_coupling_size_MHz": 0.297, "highest_NQR_line_MHz": 0.063}, "Pd1": {"Vzz_1e21_V_per_m2": null}, "Pd2": {"Vzz_1e21_V_per_m2": null}, "Pd3": {"Vzz_1e21_V_per_m2": null}, "B": {"Vzz_1e21_V_per_m2": 0.28, "asymmetry": 0.17, "isotope": "11B", "quadrupole_coupling_size_MHz": 0.275, "highest_NQR_line_MHz": 0.138}, "As": {"Vzz_1e21_V_per_m2": -7.38, "asymmetry": 0.37, "Vzz_axis": "along c", "isotope": "75As", "quadrupole_coupling_size_MHz": 55.5, "highest_NQR_line_MHz": 28.4}}}, "structure": {"origin_choice": 2, "cell": {"a": 5.732, "b": 8.647, "c": 7.095}, "sites": [["Ca", "4e", 0.25, 0.0355, 0.2155], ["Pd", "4e", 0.25, 0.0083, 0.6589], ["Pd", "4f", 0.5023, 0.25, 0.9009], ["Pd", "4f", 0.5133, 0.25, 0.4952], ["B", "2a", 0.25, 0.25, 0.6914], ["As", "2b", 0.25, 0.75, 0.8161]], "relaxed_in": "r²SCAN", "starting_structure": "a calculated one from the Alexandria database"}, "ground_state": {"method": "r²SCAN", "program": "dft", "energy_above_hull_meV_per_atom": 40, "magnetic_order": "none"}, "notes_on_the_results": {"notes": ["In 10²¹ V/m², Vzz comes out as −6.23 (asymmetry 0.06) at Pd1, −8.94 (asymmetry 0.86) at Pd2 and +4.02 (asymmetry 0.56) at Pd3. That isn't given as a value, since it's what is left of large parts that cancel, on which our codes have disagreed.", "By Löwdin's projections, As's p orbital along the axis of Vzz holds 1.33 electrons, and the two across it 1.25 each on average. These counts move charge from anions to cations, so they compare only between sites with like neighbours, and to about 0.03 electron. In our tests an imbalance of under 0.2 electron followed the gradient poorly.", "At Ca and B, a coarser mesh of k-points may change the gradient by up to a quarter, or by 0.04 × 10²¹ V/m² where it is small.", "Where the asymmetry is near 1, Vzz's sign and axis say little."]}, "run_times": {"this_property": ["r²SCAN single point with electric field gradients, 2 runs (20 atoms): 31 s (240 k-points) and 52 s (540 k-points) on 16 vCPUs (Intel Xeon).", "r²SCAN single point (20 atoms, 240 k-points): 39 s on 16 vCPUs (Intel Xeon).", "Together these used 33 vCPU-minutes."]}}